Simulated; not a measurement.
{"material": "amorphous P₀.₉Ta₀.₁O₂.₅ on InP", "family": "amorphous insulators on silicon, germanium and other cubic channels", "design": {"channel": "InP", "host": "P", "guest": "Ta", "share": 0.1, "nitrogen": 0}, "what": "one cell of amorphous P₀.₉Ta₀.₁O₂.₅", "formula": "Ta3O75P27", "method": "Quenched from the melt with the learned potential PET-MAD, which also gave the vibrations, and relaxed with its cell in r²SCAN (our DFT code). The gap with vibrations is from one snapshot, so its difference from the gap at rest is noisy. A gap is at Γ. It passes over one filled level for every 20 anions, and up to as many empty ones that are spread over fewer than ten atoms. The optical permittivity is from r²SCAN in VASP.", "check_against_measurements": {"summary": "This method failed its check, against internal photoemission from one group on 12 channels and photoemission from seven groups on silicon. Between channels, a change in the insulator's conduction edge over the channel's valence edge was 0.68 eV off (root mean square), where 0.5 was allowed and predicting no change gives 0.70. A change of insulator was 0.69 eV off for electrons, against 0.64, and 0.87 for holes, against 0.92. Without silica, both were about twice as far off as predicting no change. Against internal photoemission, the conduction edges of insulators other than silica lay 0.5 eV too low on silicon, on average, and 0.5 eV too high on germanium. Barriers for holes were 0.7 eV too high on average, and Al₂O₃'s and HfO₂'s on silicon 0.9 to 2.3 eV too high. Nine of the alloy channels weren't compared, SiGe among them. The channel's gap, which the barrier for electrons subtracts, is unchecked, as are the density, the permittivity and the bonds.", "properties": {}}, "caveats": ["By our own rule, a cell is partly crystallised if its cations' strongest Bragg peak is over half a perfect crystal's. Glassy ones have 0.15 to 0.4 of it, and some lie between.", "The hybrid's gaps of these glasses can miss those of real films by about 2 eV either way. Silica's is 9.9 eV against a measured 8.9 (Afanas'ev and Stesmans, 2000)."], "quench_ps": 13.8, "partly_crystallised": false, "density_g_cm3": 2.289, "optical_permittivity_zz": 2.05, "gap_ev": {"r2scan": 4.215, "hse06": 5.39, "dielectric_dependent_pbe0": 8.507, "dielectric_dependent_pbe0_with_vibrations": 8.548}, "cations": {"P": {"anions_around": 4.0, "median_bond_angstrom": 1.565}, "Ta": {"anions_around": 6.0, "median_bond_angstrom": 1.981}}, "largest_force_left_ev_angstrom": 0.089, "structure_from_learned_potential": {"lattice_angstrom": [[12.83, 0.0, 0.0], [0.0, 12.83, 0.0], [0.0, 0.0, 12.83]], "sites_fractional": [["O", 0.5869, 0.5318, 0.6888], ["P", 0.6582, 0.0438, 0.2989], ["P", 0.2962, 0.8787, 0.1693], ["O", 0.2441, 0.8613, 0.0511], ["P", 0.9332, 0.9585, 0.5657], ["O", 0.2428, 0.2571, 0.6091], ["O", 0.8905, 0.0065, 0.6739], ["P", 0.5913, 0.4183, 0.6279], ["O", 0.6574, 0.2838, 0.216], ["O", 0.6805, 0.4742, 0.5519], ["P", 0.8499, 0.2871, 0.4709], ["O", 0.8855, 0.1919, 0.2091], ["O", 0.1386, 0.8318, 0.7176], ["P", 0.8817, 0.4077, 0.0456], ["O", 0.3437, 0.265, 0.4369], ["O", 0.9722, 0.4889, 0.0047], ["O", 0.1538, 0.2034, 0.4359], ["O", 0.7838, 0.8587, 0.7675], ["O", 0.1017, 0.356, 0.0631], ["P", 0.0452, 0.4589, 0.1041], ["O", 0.662, 0.0068, 0.574], ["O", 0.4125, 0.9647, 0.5949], ["P", 0.6727, 0.5831, 0.6129], ["O", 0.0429, 0.1718, 0.0903], ["O", 0.4353, 0.0819, 0.8451], ["O", 0.2378, 0.9036, 0.5336], ["O", 0.8073, 0.229, 0.5572], ["O", 0.5724, 0.309, 0.3955], ["O", 0.3303, 0.913, 0.8841], ["O", 0.7477, 0.0332, 0.2196], ["O", 0.4822, 0.9002, 0.7692], ["P", 0.6638, 0.2694, 0.3273], ["O", 0.3991, 0.4148, 0.2755], ["Ta", 0.4384, 0.386, 0.4202], ["O", 0.6785, 0.9562, 0.3799], ["O", 0.6985, 0.8199, 0.5071], ["O", 0.3426, 0.6021, 0.3087], ["O", 0.0347, 0.0545, 0.2461], ["Ta", 0.527, 0.9711, 0.0976], ["O", 0.5182, 0.7912, 0.4205], ["P", 0.0644, 0.2649, 0.3853], ["O", 0.2496, 0.0314, 0.6905], ["O", 0.6421, 0.0673, 0.0587], ["O", 0.0674, 0.2529, 0.2693], ["O", 0.9825, 0.6602, 0.353], ["O", 0.9768, 0.888, 0.809], ["Ta", 0.2133, 0.7458, 0.6057], ["P", 0.043, 0.26, 0.0059], ["O", 0.1656, 0.5846, 0.385], ["O", 0.8369, 0.9542, 0.4859], ["P", 0.5842, 0.7702, 0.5093], ["P", 0.2996, 0.0931, 0.1077], ["O", 0.2054, 0.6326, 0.6759], ["O", 0.3572, 0.789, 0.6692], ["P", 0.2377, 0.937, 0.9574], ["O", 0.5437, 0.8163, 0.6179], ["O", 0.4878, 0.5733, 0.1764], ["P", 0.4416, 0.868, 0.6587], ["O", 0.3025, 0.6785, 0.4874], ["O", 0.7732, 0.4302, 0.0313], ["P", 0.4435, 0.5317, 0.2708], ["O", 0.7633, 0.6365, 0.6529], ["O", 0.2522, 0.8087, 0.2448], ["O", 0.9547, 0.2284, 0.4269], ["O", 0.139, 0.9236, 0.8944], ["P", 0.442, 0.9712, 0.8618], ["P", 0.9919, 0.1508, 0.2037], ["O", 0.2614, 0.194, 0.1377], ["O", 0.2434, 0.0495, 0.9992], ["P", 0.0111, 0.4268, 0.5217], ["O", 0.0256, 0.0003, 0.5177], ["O", 0.6676, 0.1454, 0.3624], ["P", 0.8842, 0.8918, 0.7294], ["P", 0.2811, 0.9981, 0.5867], ["O", 0.9301, 0.8441, 0.6203], ["P", 0.261, 0.2107, 0.5083], ["P", 0.0606, 0.6375, 0.4305], ["P", 0.7153, 0.9431, 0.4982], ["O", 0.4917, 0.4126, 0.5607], ["O", 0.4171, 0.0778, 0.0851], ["O", 0.2707, 0.9999, 0.1858], ["O", 0.0227, 0.5457, 0.5113], ["P", 0.0852, 0.8269, 0.8233], ["O", 0.7724, 0.3078, 0.3767], ["O", 0.0411, 0.3758, 0.6171], ["P", 0.7321, 0.9935, 0.0979], ["O", 0.0973, 0.7225, 0.5061], ["O", 0.5533, 0.027, 0.2488], ["O", 0.1113, 0.532, 0.1576], ["O", 0.6041, 0.6528, 0.5337], ["P", 0.2846, 0.5881, 0.4147], ["O", 0.5065, 0.5208, 0.3761], ["O", 0.0881, 0.2287, 0.9081], ["O", 0.0729, 0.3823, 0.4176], ["O", 0.0807, 0.7325, 0.8844], ["O", 0.5075, 0.929, 0.954], ["O", 0.9234, 0.2996, 0.9993], ["O", 0.2936, 0.0906, 0.5021], ["O", 0.8931, 0.403, 0.4846], ["O", 0.8303, 0.9823, 0.045], ["O", 0.6577, 0.8946, 0.118], ["O", 0.3163, 0.4815, 0.4587], ["O", 0.4155, 0.8774, 0.1469], ["O", 0.6216, 0.3272, 0.686], ["O", 0.9402, 0.412, 0.1591]]}, "structure_after_r2scan": {"lattice_angstrom": [[12.165, 0.33, 0.186], [0.33, 12.078, 0.811], [0.186, 0.811, 12.798]], "sites_fractional": [["O", 0.546, 0.4823, 0.6748], ["P", 0.6941, 0.0214, 0.2597], ["P", 0.3036, 0.9097, 0.1673], ["O", 0.2407, 0.8801, 0.0626], ["P", 0.9215, 0.9579, 0.5892], ["O", 0.2197, 0.2273, 0.5751], ["O", 0.8653, 0.0054, 0.6913], ["P", 0.5724, 0.3553, 0.6425], ["O", 0.6567, 0.2981, 0.1634], ["O", 0.6934, 0.4018, 0.5987], ["P", 0.836, 0.2684, 0.4299], ["O", 0.896, 0.2165, 0.1768], ["O", 0.1325, 0.7876, 0.7574], ["P", 0.8647, 0.5499, 0.1745], ["O", 0.3486, 0.2345, 0.4137], ["O", 0.9266, 0.6574, 0.1149], ["O", 0.1575, 0.1719, 0.3977], ["O", 0.7639, 0.8436, 0.8055], ["O", 0.0728, 0.5164, 0.0631], ["P", 0.0464, 0.5983, 0.1487], ["O", 0.621, 0.9881, 0.5185], ["O", 0.4131, 0.9061, 0.5979], ["P", 0.6672, 0.5212, 0.6374], ["O", 0.0243, 0.3253, 0.0464], ["O", 0.4644, 0.038, 0.7932], ["O", 0.2234, 0.8593, 0.5587], ["O", 0.7806, 0.1937, 0.5089], ["O", 0.5691, 0.2822, 0.349], ["O", 0.345, 0.8828, 0.8911], ["O", 0.789, 0.0114, 0.1788], ["O", 0.4975, 0.8287, 0.774], ["P", 0.6684, 0.264, 0.2744], ["O", 0.3963, 0.441, 0.2675], ["Ta", 0.4422, 0.3633, 0.4048], ["O", 0.7246, 0.9297, 0.3531], ["O", 0.7146, 0.7929, 0.5112], ["O", 0.336, 0.6226, 0.3346], ["O", 0.0854, 0.1293, 0.115], ["Ta", 0.5555, 0.9498, 0.0712], ["O", 0.5366, 0.7612, 0.4185], ["P", 0.0657, 0.2575, 0.3563], ["O", 0.2517, 0.9957, 0.6943], ["O", 0.6728, 0.0558, 0.0183], ["O", 0.0767, 0.2857, 0.2395], ["O", 0.9536, 0.6749, 0.4013], ["O", 0.9659, 0.8749, 0.8355], ["Ta", 0.2022, 0.6917, 0.6525], ["P", 0.9811, 0.4485, 0.0128], ["O", 0.1498, 0.586, 0.4092], ["O", 0.8324, 0.9545, 0.5021], ["P", 0.6045, 0.7264, 0.5083], ["P", 0.3328, 0.1203, 0.0423], ["O", 0.1956, 0.5641, 0.7262], ["O", 0.3582, 0.7216, 0.7001], ["P", 0.2474, 0.9396, 0.9482], ["O", 0.5496, 0.7417, 0.6215], ["O", 0.4853, 0.6303, 0.1912], ["P", 0.4472, 0.8003, 0.6707], ["O", 0.2932, 0.6398, 0.5266], ["O", 0.7601, 0.5607, 0.2288], ["P", 0.4424, 0.5591, 0.2805], ["O", 0.738, 0.5678, 0.7064], ["O", 0.2547, 0.8615, 0.2649], ["O", 0.9507, 0.2099, 0.3901], ["O", 0.1428, 0.9256, 0.8906], ["P", 0.4655, 0.9252, 0.8448], ["P", 0.0095, 0.2211, 0.1367], ["O", 0.3065, 0.2376, 0.0394], ["O", 0.2665, 0.0637, 0.9516], ["P", 0.9912, 0.3816, 0.5176], ["O", 0.0212, 0.0043, 0.5437], ["O", 0.6984, 0.1309, 0.3082], ["P", 0.867, 0.8818, 0.7598], ["P", 0.2785, 0.9539, 0.5948], ["O", 0.9192, 0.8336, 0.6544], ["P", 0.256, 0.1764, 0.4835], ["P", 0.0393, 0.6242, 0.4701], ["P", 0.713, 0.9245, 0.4784], ["O", 0.5059, 0.3475, 0.5432], ["O", 0.4542, 0.0779, 0.0253], ["O", 0.2954, 0.0428, 0.147], ["O", 0.0072, 0.5036, 0.5327], ["P", 0.0824, 0.8132, 0.8617], ["O", 0.7698, 0.3126, 0.328], ["O", 0.9977, 0.2978, 0.6078], ["P", 0.7712, 0.9749, 0.0599], ["O", 0.0762, 0.6845, 0.5588], ["O", 0.5837, 0.0042, 0.2167], ["O", 0.1364, 0.6573, 0.1804], ["O", 0.6478, 0.6019, 0.5276], ["P", 0.2753, 0.5742, 0.4377], ["O", 0.5118, 0.5129, 0.3797], ["O", 0.9634, 0.4803, 0.9023], ["O", 0.0736, 0.3619, 0.4162], ["O", 0.0835, 0.73, 0.9533], ["O", 0.5375, 0.8884, 0.9411], ["O", 0.8729, 0.4664, 0.0878], ["O", 0.2938, 0.0488, 0.4957], ["O", 0.8765, 0.384, 0.4564], ["O", 0.8755, 0.9673, 0.0043], ["O", 0.6992, 0.869, 0.0919], ["O", 0.3096, 0.4507, 0.4618], ["O", 0.4267, 0.8806, 0.1397], ["O", 0.5715, 0.2629, 0.7252], ["O", 0.9781, 0.5156, 0.2379]]}, "run_times": ["r²SCAN and HSE06 on the channel's crystal in our DFT code (8 atoms): 28 s on 16 vCPUs (AMD EPYC).", "melt, quench and vibrations of the glass with PET-MAD, 6 runs (105 atoms): 2,203 to 3,036 s each on 4 vCPUs (AMD EPYC).", "r²SCAN relaxation of the glass in our DFT code, 6 runs (105 atoms): 554 to 1,867 s each on 16 vCPUs (AMD EPYC, Intel Xeon).", "levels of the glass in our DFT code, once with HSE06 and twice with dielectric-dependent PBE0, 6 runs (105 atoms): 266 to 428 s each on 16 vCPUs (AMD EPYC).", "melt and quench of the insulator on the channel with PET-MAD, 10 runs (247 atoms): 791 to 1,487 s each on 16 vCPUs (AMD EPYC, Intel Xeon).", "r²SCAN relaxation of the stack in our DFT code, 10 runs (247 atoms): 328 to 906 s each on 16 vCPUs (AMD EPYC, Intel Xeon)."]}